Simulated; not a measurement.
{"formula": "V3OF11", "space_group": "P-1", "property": "orbital make-up of the electronic states", "method": {"name": "r²SCAN+U+rVV10 (U = 1 eV on V), with Löwdin's projections of the states", "program": "our DFT code", "known_error": "In our tests on eleven compounds of Cr to Ni, VASP's U, which acts on other orbitals than our DFT code's, gave the d states 1 to 9 points more of the valence edge, in one made the lowest empty state another band's, and moved the d states' centre up by up to 0.4 eV and the anion's p down by up to 0.6 in the five where those were compared, while another choice of orbitals often changes a share by 10 to 60% of itself."}, "notes": ["Our DFT code projects the states on free atoms' orbitals, made orthogonal by Löwdin's method, and our own script averages over energy, so counts and shares are approximate.", "A shell's centre is the mean energy of the middle 80% of its filled states, over all its element's atoms, and its marks are the means around their 10% and 90% points. Its count includes its share of the bonds, so a formally empty shell has one too.", "What a shell has below the lowest energy that is counted, as in the 2s bands of N, O and F, is left out, so its count can be short.", "Energies are from the valence-band top, and states are counted down to −12 eV. A shell may have gaps between its marks, so its centre is a mean and needn't be a level. Weight in a distant band can pull a mark far out, and the centre too.", "The U lowers the filled states of the shell that it acts on and raises the empty ones, so these figures depend on its size.", "The shares of the highest filled and the lowest empty state are means over any states that are degenerate with them. Those within 0.3 eV can differ, since a flatter band nearby can outweigh that state.", "The rest of the states lies in shells that aren't named, such as most elements' outer s, or in no orbital, as between the atoms. Most metals' empty p shells aren't projected on, so their neighbours' counts and shares take in part of that weight.", "The remaining notes are on the crystal's structure and ground state.", "In our tests on five chlorides and bromides, the gap in r²SCAN with a U was up to 1.5 eV too narrow. We have tested no fluoride, whose gap may be several eV too narrow.", "r²SCAN+U+rVV10 can choose the wrong magnetic order, or give one to a crystal that really has none.", "A U can give moments to a compound with one d electron that really has none, as it does the metal SrVO₃, and VO₂, whose ions really pair."], "caution": "The crystal's structure or ground state is in some doubt; see the notes after the results.", "structure": {"cell": {"a": 4.958, "b": 5.349, "c": 13.878, "alpha": 81.51, "beta": 89.98, "gamma": 89.57}, "sites": [["V", "1a", 0, 0, 0], ["V", "1e", 0.5, 0.5, 0], ["V", "2i", 0.0217, 0.6932, 0.6689], ["V", "2i", 0.464, 0.7766, 0.3378], ["O", "2i", 0.299, 0.5201, 0.3671], ["F", "2i", 0.12, 0.0193, 0.8822], ["F", "2i", 0.1241, 0.3568, 0.2169], ["F", "2i", 0.1157, 0.6887, 0.5491], ["F", "2i", 0.1807, -0.0004, 0.3672], ["F", "2i", 0.1901, 0.6849, 0.0352], ["F", "2i", 0.2157, 0.3697, 0.702], ["F", "2i", 0.3097, 0.186, 0.0334], ["F", "2i", 0.3164, 0.8627, 0.7017], ["F", "2i", 0.378, 0.8632, 0.2165], ["F", "2i", 0.3806, 0.1832, 0.5534], ["F", "2i", 0.378, 0.5235, 0.8823]], "relaxed_in": "r²SCAN+U+rVV10 (U = 1 eV on V)", "starting_structure": "a calculated one from the Materials Project"}, "values": {"filled_shells": {"V 3d": {"electrons_per_atom": 2.7, "centre_eV": -4.19, "lower_mark_eV": -6.1, "upper_mark_eV": -0.2}, "O 2p": {"electrons_per_atom": 4.5, "centre_eV": -3.45, "lower_mark_eV": -5.5, "upper_mark_eV": -1.9}, "F 2p": {"electrons_per_atom": 5.5, "centre_eV": -3.87, "lower_mark_eV": -5.7, "upper_mark_eV": -2.5}}, "shares_within_0.3_eV_of_the_valence_band_top_percent": {"V 3d": 74, "F 2p": 23, "O 2p": 1, "the rest": 2}, "shares_within_0.3_eV_of_the_conduction_band_bottom_percent": {"V 3d": 77, "F 2p": 21, "O 2p": 1, "the rest": 2}, "shares_of_the_highest_filled_state_percent": {"V 3d": 72, "F 2p": 23, "O 2p": 3, "the rest": 2}, "shares_of_the_lowest_empty_state_percent": {"V 3d": 78, "F 2p": 20, "O 2p": 1, "the rest": 1}, "other_spins_edge_below_the_valence_band_top_eV": 0.15, "other_spins_edge_above_the_conduction_band_bottom_eV": 0.09, "top_and_bottom_have_opposite_spins": false}, "ground_state": {"method": "r²SCAN+U+rVV10", "program": "our DFT code", "energy_above_hull_meV_per_atom": 13, "magnetic_order": "ferrimagnetic", "kind_of_order_is_decided_in_this_method": false}, "notes_on_the_results": {"notes": ["The remaining notes are on the crystal's structure and ground state.", "Another structure of this formula, one from the Materials Project in space group Pc, lies 7 meV per atom below the crystal.", "The magnetic order is undecided, since the lowest states are too close to rank with confidence.", "The electrons with a U may settle in several states, and this is the lowest that a search found in this cell."]}, "run_times": {"this_property": ["Our DFT code, r²SCAN+U+rVV10 single point with density of states (30 atoms, 75 k-points, 484-point k-mesh for the density of states, spin-polarised): 2.9 min on 16 vCPUs (AMD EPYC)."]}}